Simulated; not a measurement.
{"series": "Ru(cymene)(chd)* + O* → Ru(cymene)* + cyclo[CH(O)CH2CH2CHCHCH]* (cymene is p-cymene, C10H14) (chd is 1,3-cyclohexadiene, C6H8) on Ru(10-15)", "what_changes": "the layer that covers the face", "about": "These values are gathered from the members' own records, and the series may have further members that aren't given here. A pair of members is compared in the methods that have both. The methods disagree on it if two put it in opposite orders, each by more than any stated margin, and it's otherwise too close to tell if one is within that margin. Signs are counted likewise. A percentage is null where the mean size is within the margin. Agreement between methods doesn't show that they're right.", "quantities": [{"quantity": "the top above the reactants, in eV", "methods_and_checks": ["Plane-wave PAW DFT. rev-vdW-DF2 made the structures and vibrations, from starts that learned potentials proposed, and r²SCAN+rVV10, optB88-vdW and RPBE are single points on those structures. optB88-vdW is close kin to rev-vdW-DF2, so their agreement shows little. RPBE has no dispersion, so it binds large fragments too weakly, to the slab and to each other. A star marks what is adsorbed. Energies are electronic, with no zero-point energy unless they say so. PET-MAD ran with D3 dispersion. A covered cell keeps its whole layer, and no barrier to getting through that is counted. Against 15 barriers of small molecules on Ru, Rh, Ir and NiAl, derived from measurements (three are those of functionals that match molecular beams, one of them RPBE), the mean absolute error was 0.41 eV (46% of the mean size) in rev-vdW-DF2, 0.50 (55%) in r²SCAN+rVV10, 0.35 (39%) in optB88-vdW and 0.16 (18%) in RPBE. On average rev-vdW-DF2 put the 7 from the gas 0.56 eV (77%) too low, the 5 splittings on the surface 0.29 eV (31%) too low and the 3 recombinations 0.28 eV (22%) too high. In rev-vdW-DF2, 29 differences between them of over 0.2 eV (0.87 on average) were 58% off, and 86% had the right sign. So rev-vdW-DF2 missed our pass mark (0.2 eV and 25%, with differences under 50% off and 85% right in sign). RPBE met it. Trends between faces are barely tested. No measured case had a halogen, a precursor or a large ligand, or was on Mo or a silicide. That check is of clean faces. Among spectators only two values were checked, water's binding among O on Ru and CO's barrier to burning among O on Rh (with 0.44 of a layer, against the measured 0.5), and the mean absolute error was 0.18 eV (20% of the mean size) in rev-vdW-DF2, 0.33 (37%) in r²SCAN+rVV10, 0.18 (21%) in optB88-vdW and 0.27 (30%) in RPBE. These are too few for a pass."], "members": [{"member": "none", "note": "On the lowest proposed path DFT couldn't converge this step's saddle, so the barrier is only an estimate, which may be too high or too low.", "rev-vdW-DF2": 1.6, "r²SCAN+rVV10": 1.77, "optB88-vdW": 1.45, "RPBE": 1.31}, {"member": "O*, 10 in the cell, or 5.9 a nm²", "note": "The Ru–C distance is already 2.59 Å in the minimum before this saddle, which is past what counts as a bond. Its own record lists doubts. ", "r²SCAN+rVV10": 2.64, "optB88-vdW": 1.82, "RPBE": 0.84}]}]}